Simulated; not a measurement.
{"formula": "BaSrAs3", "space_group": "Cmmm", "property": "plasma frequency and Fermi velocity", "method": {"name": "r²SCAN+rVV10", "program": "The DFT code and BoltzTraP2 26.3.1", "known_error": "In our tests on 28 metals, its plasma frequencies missed the measured ones by 13% in the median and were mostly too high, most of all in the magnets Fe and FeSn, at 1.7 and 2.6 times the measured."}, "notes": ["BoltzTraP2 interpolated the bands from 325 irreducible k-points. The sums over the Fermi surface are at 300 K, without spin–orbit coupling. The plasma frequency is Drude's, unscreened. All electrons are taken to have one mean free path λ, which isn't calculated. Correlations that make electrons heavier are left out."], "structure": {"cell": {"a": 8.603, "b": 14.51, "c": 4.571}, "sites": [["Ba", "2a", 0, 0, 0], ["Ba", "2b", 0.5, 0, 0], ["Sr", "4e", 0.25, 0.25, 0], ["As", "4j", 0, 0.19, 0.5], ["As", "8q", 0.2485, 0.407, 0.5]], "relaxed_in": "r²SCAN+rVV10", "starting_structure": "a calculated one from the Alexandria database"}, "values": {"plasma_frequency_eV": 2.72, "rms_fermi_velocity_1e5_m_per_s": 4.49, "resistivity_times_mean_free_path_1e-16_ohm_m2": 32.6, "lowest_plasma_frequency_eV": 1.69, "highest_plasma_frequency_eV": 3.4, "resistivity_times_mean_free_path_along_best_axis_1e-16_ohm_m2": 23.0, "resistivity_times_mean_free_path_along_worst_axis_1e-16_ohm_m2": 66.9}, "ground_state": {"method": "r²SCAN+rVV10", "program": "dft", "energy_above_hull_meV_per_atom": 115, "magnetic_order": "none"}, "notes_on_the_results": {"notes": ["The plasma frequency is 3.40 eV along b, 2.80 along a and 1.69 along c, with a root mean square of 2.72. On their own k-mesh, these sums have 0.40 states per eV and atom at the Fermi level.", "The resistivity times λ is 23.0 × 10⁻¹⁶ Ω m² along b, 29.9 along a and 66.9 along c, with a harmonic mean of 32.6."]}, "run_times": {"this_property": ["r²SCAN+rVV10 single point with band energies, 5 runs (10 atoms, 150 k-points): from 12 s (bands at 54 k-points) to 48 s (bands at 320 k-points) on 16 vCPUs (Intel Xeon), summing to 2.6 min.", "BoltzTraP2, band interpolation and Boltzmann transport, 3 runs (10 atoms, 5 bands): from 3 s (54 irreducible k-points) to 4 s (325 irreducible k-points) on 4 vCPUs (AMD EPYC), summing to 10 s.", "Together these used 43 vCPU-minutes."]}}